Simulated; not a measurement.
{"formula": "Cu3VS4", "space_group": "P-43m", "property": "lattice thermal conductivity", "of": {"temperature_K": 600}, "method": {"name": "the phonons' Boltzmann equation with three-phonon, four-phonon and isotope scattering, and wave-like tunnelling between branches, on forces from r²SCAN", "program": "The DFT code, phono3py 4.13 and FourPhonon 1.3, with our own scripts for the force constants", "known_error": "In our test of r²SCAN near 300 K on 7 crystals with such strongly damped phonons, it was typically a factor of 1.4 from the measured value, and mostly too low."}, "notes": ["The conductivity is a mean over directions, for the perfect lattice as it is at 0 K, whether or not that survives to this temperature.", "The force constants were fitted to the forces in 78 randomly displaced supercells, with Born charges found by perturbation theory with r²SCAN.", "The strongest bonds set the cubic forces' share, which says little of a loosely held atom.", "The carriers' medians are weighted by the heat that each mode carries, and that of the free path needn't be the product of the other two. These medians follow whichever modes still carry the heat, so more scattering can raise them.", "Branches are counted from the lowest at each wavevector.", "The phonons' mesh has 1,331 wavevectors, and a listed mode's share of the heat is that of all its equivalent wavevectors together. The modes nearest Γ also stand for the longer waves that the mesh misses, so their shares, and those of the lowest frequencies, depend on the mesh. The four-phonon rates are sampled at random, so the lifetime and share of a mode that is scattered mostly that way can be far off.", "Tunnelling between branches is in the conductivity, and is left out of the shares of the heat and of the medians.", "The grains' walls are taken to scatter every phonon.", "Wavevectors q are in the reciprocal axes of the conventional cell.", "The remaining notes are on the crystal's structure and ground state.", "r²SCAN puts Cu's and Ag's filled d levels too high, so such a compound's gap is typically 0.6 to 1.1 eV too narrow, and can close."], "caution": "Some of these results are doubtful; see the notes after them.", "structure": {"cell": {"a": 5.375}, "sites": [["Cu", "3c", 0, 0.5, 0.5], ["V", "1b", 0.5, 0.5, 0.5], ["S", "4e", 0.2632, 0.2632, 0.2632]], "relaxed_in": "r²SCAN", "starting_structure": "a measured one from the Crystallography Open Database"}, "values": {"conductivity_W_per_m_K": 3.8, "isotopically_pure_conductivity_W_per_m_K": 3.8, "conductivity_in_100_nm_grains_W_per_m_K": 2.1, "frequency_below_which_heat_is_carried_in_100_nm_grains_cm-1": {"50%": 50, "90%": 80}, "percent_of_heat_by_the_lowest_three_branches_in_100_nm_grains": 93, "lattice_thermal_diffusivity_mm2_per_s": 1.8, "isochoric_heat_capacity_MJ_per_m3_K": 2.06, "heat_carriers": {"median_free_path_nm": 49, "median_speed_km_per_s": 2.3, "median_lifetime_ps": 21, "percent_of_heat_capacity_that_carries_half_the_heat": 0.45}, "frequency_below_which_heat_is_carried_cm-1": {"50%": 35, "90%": 76}, "percent_of_heat_by_frequency_cm-1": {"0 to 20": 25, "20 to 30": 15, "30 to 40": 14, "40 to 50": 14, "50 to 60": 11, "60 to 70": 8, "70 to 80": 8, "80 to 90": 2, "over 90": 3}, "percent_of_heat_by_branch": {"1": 34, "2": 36, "3": 26, "4": 2, "5": 1, "6": 1, "7 to 24": 1}, "modes_that_carry_the_most_heat": [{"branch": 1, "at": "q = (1/11, 0, 0)", "equivalent_wavevectors": 6, "frequency_cm-1": 13, "speed_km_per_s": 2.3, "lifetime_ps": 330, "percent_of_heat": 10.5}, {"branch": 2, "at": "q = (1/11, 0, 0)", "equivalent_wavevectors": 6, "frequency_cm-1": 13, "speed_km_per_s": 2.3, "lifetime_ps": 330, "percent_of_heat": 10.5}, {"branch": 3, "at": "q = (1/11, 0, 0)", "equivalent_wavevectors": 6, "frequency_cm-1": 28, "speed_km_per_s": 4.8, "lifetime_ps": 41, "percent_of_heat": 5.8}, {"branch": 3, "at": "q = (1/11, 1/11, 0)", "equivalent_wavevectors": 12, "frequency_cm-1": 35, "speed_km_per_s": 4.2, "lifetime_ps": 26, "percent_of_heat": 4.9}, {"branch": 1, "at": "q = (1/11, 1/11, 0)", "equivalent_wavevectors": 12, "frequency_cm-1": 19, "speed_km_per_s": 2.3, "lifetime_ps": 78, "percent_of_heat": 4.5}, {"branch": 2, "at": "q = (1/11, 1/11, 0)", "equivalent_wavevectors": 12, "frequency_cm-1": 25, "speed_km_per_s": 3.0, "lifetime_ps": 41, "percent_of_heat": 4.0}, {"branch": 2, "at": "q = (2/11, 1/11, 0)", "equivalent_wavevectors": 24, "frequency_cm-1": 34, "speed_km_per_s": 3.0, "lifetime_ps": 22, "percent_of_heat": 3.2}, {"branch": 3, "at": "q = (1/11, 1/11, 1/11)", "equivalent_wavevectors": 8, "frequency_cm-1": 42, "speed_km_per_s": 4.0, "lifetime_ps": 20, "percent_of_heat": 2.0}], "heat_capacity_weighted_anharmonic_linewidth_percent_of_frequency": 4.1, "cubic_forces_at_classical_thermal_displacements_percent_of_harmonic": 26, "four_phonon_percent_of_heat_carrying_phonons_scattering": 20, "tunnelling_percent_of_conductivity": 4}, "ground_state": {"method": "r²SCAN", "program": "dft", "energy_above_hull_meV_per_atom": 0, "magnetic_order": "none"}, "notes_on_the_results": {"notes": ["The conductivity would be 26% higher without four-phonon scattering, and unchanged in the relaxation-time approximation.", "Our own correction for the longest sound waves, which phono3py's mesh samples poorly, gives 16% of the conductivity.", "Tunnelling isn't calculated again for the mean values without four-phonon scattering, with one isotope of each element and in grains, but is held at 0.13 W/(m K).", "By the fitted force constants, the lowest optical mode at Γ is 93 cm⁻¹, with 85% of its kinetic energy on Cu and 15% on S; and the lowest mode of the waves that double the cell, at M, is 49 cm⁻¹, with 74% of its kinetic energy on Cu and 26% on S.", "At 600 K its phonons are strongly damped. Heat then also shifts their frequencies, which is left out, and can change the value by a third or more.", "A separate calculation of its harmonic spectrum, by frozen waves, found no imaginary mode at its own wavevectors."]}, "run_times": {"this_property": ["Drawing of randomly displaced supercells: 1 s on 4 vCPUs (Intel Xeon).", "r²SCAN single point, 48 runs: from 10 s (24 atoms, 3×3×3 k-mesh) to 20 s (40 atoms, 18 k-points) on 16 vCPUs (AMD EPYC), summing to 10 min.", "r²SCAN single point, 34 runs: from 20 s (24 atoms, 18 k-points) to 46 s (32 atoms, 12 k-points) on 4 vCPUs (AMD EPYC), summing to 16 min.", "r²SCAN DFPT permittivity and Born charges with their ground state (8 atoms, 5×5×5 k-mesh, further k-points of its own for the field's response): 15 s on 4 vCPUs (AMD EPYC).", "phono3py and FourPhonon, phonon Boltzmann transport with three-phonon scattering and randomly sampled four-phonon processes, after a fit of force constants to given forces (8 atoms, 1,331 three-phonon q-points): 63 s on 16 vCPUs (AMD EPYC).", "Together these used 4.0 vCPU-hours."]}}